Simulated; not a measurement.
{"formula": "Co2TiSi", "space_group": "Fm-3m", "property": "relaxed structure and ground state", "method": {"name": "r²SCAN", "program": "dft", "in_general": "The crystal is relaxed with density functional theory in a plane-wave PAW code, using r²SCAN, a meta-GGA functional, with spin. DFT starts from a learned potential's guess (PET-MAD or PET-OMat) where that lies near the starting structure, and from the starting structure too where the guess goes far. A few collinear magnetic orders are tried wherever a moment survives, and the relaxation keeps the starting symmetry unless such an order lowers it. All this is at 0 K, for perfectly ordered crystals, without zero-point energy, spin–orbit coupling, a Hubbard U or long-range dispersion forces.", "caveats": ["r²SCAN puts the magnetic metals Cr, Fe and Co too low in energy beside many of their compounds, so one that has been made can seem unstable, most of all where that element is among its competing phases. In our tests, the formation energies of CoSb, Co₂P, Zr₂Co, HfCo₂, FeGe, FeSi and Cr₃Si lay about 0.1 to 0.2 eV per atom above measured ones, but those of Pt's alloys with Cr or Fe (CrPt₃, FePt, FePt₃ and Fe₃Pt) lay about as far below."]}, "notes": ["r²SCAN puts the magnetic metals Cr, Fe and Co too low in energy beside many of their compounds, so one that has been made can seem unstable, most of all where that element is among its competing phases. In our tests, the formation energies of CoSb, Co₂P, Zr₂Co, HfCo₂, FeGe, FeSi and Cr₃Si lay about 0.1 to 0.2 eV per atom above measured ones, but those of Pt's alloys with Cr or Fe (CrPt₃, FePt, FePt₃ and Fe₃Pt) lay about as far below."], "values": {"volume_Å3_per_atom": 11.66, "density_g_per_cm3": 6.9, "formation_energy_eV_per_atom": -0.685, "cohesive_energy_eV_per_atom": 5.39, "band_gap_eV": 0.0, "magnetic_order": "ferromagnetic", "net_spin_moment_μB_per_formula_unit": 2.0, "largest_atomic_spin_moment_μB": 1.17}, "structure": {"cell": {"a": 5.714}, "sites": [["Co", "8c", 0.25, 0.25, 0.25], ["Ti", "4a", 0, 0, 0], ["Si", "4b", 0.5, 0.5, 0.5]], "relaxed_in": "r²SCAN", "starting_structure": "a calculated one from the Materials Project", "before_relaxation": {"space_group": "Fm-3m", "cell": {"a": 5.716}, "sites": [["Co", "8c", 0.25, 0.25, 0.25], ["Ti", "4a", 0, 0, 0], ["Si", "4b", 0.5, 0.5, 0.5]]}}, "notes_on_the_results": {"notes": ["Relaxed Co₂TiSi: space group Fm-3m, 4 atoms in the primitive cell, 11.66 Å³ per atom, 6.90 g/cm³", "Neighbours: Co has 4 Si at 2.47 Å, 4 Ti at 2.47 Å and 6 Co at 2.86 Å. Ti has 8 Co at 2.47 Å and 6 Si at 2.86 Å. Si has 8 Co at 2.47 Å and 6 Ti at 2.86 Å.", "Formation energy: −0.685 eV per atom, from ferromagnetic fcc Co (space group Fm-3m, lower in r²SCAN than its usual form), ω-Ti (space group P6/mmm, lower in r²SCAN than its usual form) and Si (space group Fd-3m).", "Cohesive energy: 5.39 eV per atom, from free atoms. The elements' own are Co 4.73, Ti 4.68, Si 4.67. The calculated values leave out spin–orbit coupling, which lowers the cohesive energy of this crystal by 0.07 eV per atom, to 5.32. That estimate has only the changes in the elements' own cohesive energies.", "Magnetism: ferromagnetic, with a net moment of 2.00 μB per formula unit (μ₀M = 0.500 T). The moments within atomic spheres, whose radii are about 0.4 of each atom's shortest bond and so grow with it, are Co 1.17, Ti −0.13 μB.", "This is the lowest state found from eight collinear starts. On the structure relaxed from parallel spins, rougher runs with fewer k-points give the states these energies in meV per Co, by the share of Co–Co pairs that are opposed: parallel, 0; 1/6 at 2.86 Å, +75; 1/3 at 2.86 Å, +142; half at 2.86 Å, +154; all at 2.86 Å (0.3 μB on Co), +339. With each relaxed and with the full k-points, the best other state of short period lies 144 meV per Co higher. An order that turns over less often, as with two layers up and two down, or unevenly, as with one spin in four, lies closer to parallel spins, at +75 meV per Co in the rougher runs, but isn't counted as the best other state. The list leaves out further states, from +186 up.", "Band gap (r²SCAN): none, so it is a metal. Its electrons could fill whole bands, but these overlap the next by at least 0.95 eV. The density of states at the Fermi level, averaged over about 0.1 eV, is 0.20 per eV per atom. Its spin polarisation is 100%, in favour of the majority spin. It is a half-metal: the minority spin has a gap of 1.27 eV, with the Fermi level 0.63 eV above the gap's lower edge."]}, "run_times": {"this_calculation": ["r²SCAN single point, 11 runs: from 3 s (4 atoms, 9×9×9 k-mesh, light settings) to 26 s (8 atoms, 864 k-points, spin-polarised) on 4 vCPUs, summing to 2.1 min.", "r²SCAN relaxation (4 atoms, 9×9×9 k-mesh, spin-polarised, 4 steps): 7 s on 4 vCPUs (AMD EPYC).", "r²SCAN relaxation, 4 runs (spin-polarised): from 6 s (4 atoms, 17×17×17 k-mesh, 4 steps) to 10 s (8 atoms, 864 k-points, 5 steps) on 16 vCPUs, summing to 31 s.", "r²SCAN single point (4 atoms, 9×9×9 k-mesh, spin-polarised, light settings): 6 s on 4 vCPUs (AMD EPYC).", "r²SCAN single point with band energies, 2 runs (4 atoms, 17×17×17 k-mesh, spin-polarised): 7 s (bands at 5 k-points) and 13 s (bands at 145 k-points) on 4 vCPUs (Intel Xeon 6975P-C).", "Together these used 19 vCPU-minutes."]}}